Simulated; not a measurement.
{"formula": "La2TiRh4Sb3", "space_group": "P-4m2", "property": "Mössbauer parameters", "of": {"nucleus": "121Sb"}, "method": {"name": "r²SCAN", "program": "dft", "known_error": "In our tests its isomer shifts missed 16 measured ones by 0.5 mm/s on average, and its quadrupole couplings missed 83 measured ones of various elements, three of them Sb's, by 10% in the median."}, "notes": ["The parameters are for atoms at rest. Velocities are for the γ ray of 37.13 keV. The coupling is eQVzz, for the ground level's tabulated quadrupole moment Q of −543 mb (Stone, IAEA, INDC(NDS)-0833, 2021). A site's number counts its element's sites in the structure's order.", "The hyperfine field rests on the calculated magnetic order, leaves out its orbital and dipolar parts, and isn't given as a value. At Sb in Pd₂MnSb it was 15% too large (Phys. Rev. C 13, OSTI 7362589).", "The isomer shift is against InSb, from the density at the nucleus by a straight line that is fitted to the measured shifts of 16 sites. In our tests that line put InSb itself at +0.47 mm/s, and not at zero. How well it ranks similar crystals hasn't been tested.", "Spin–orbit coupling is left out, which can move the gradients at and beside Sb. In our tests it moved some heavy elements' by next to nothing, and Bi's in Bi₂Se₃ by over half.", "The gradients are those of the magnetic state, whose order, uneven filling of the orbitals or slight distortion can give a site a gradient or an asymmetry that the structure's symmetry forbids.", "The remaining notes are on the crystal's structure and ground state.", "r²SCAN can give a metal moments that are too large, or that the real one lacks, and can choose the wrong order."], "caution": "The crystal's structure or ground state is in some doubt; see the notes after the results.", "structure": {"cell": {"a": 4.407, "c": 10.875}, "sites": [["La", "2g", 0, 0.5, 0.2508], ["Ti", "1a", 0, 0, 0], ["Rh", "1c", 0.5, 0.5, 0.5], ["Rh", "1d", 0, 0, 0.5], ["Rh", "2g", 0, 0.5, 0.8725], ["Sb", "1b", 0.5, 0.5, 0], ["Sb", "2g", 0, 0.5, 0.6333]], "relaxed_in": "r²SCAN", "starting_structure": "a calculated one from the Alexandria database"}, "values": {"sites": {"Sb1": {"isomer_shift_mm_per_s": 2.94, "quadrupole_coupling_mm_per_s": -0.86, "Vzz_1e21_V_per_m2": 1.95, "asymmetry": 0, "Vzz_axis": "along c", "contact_hyperfine_field_T": null}, "Sb2": {"isomer_shift_mm_per_s": 2.1, "quadrupole_coupling_mm_per_s": 1.87, "Vzz_1e21_V_per_m2": -4.26, "asymmetry": 0.08, "Vzz_axis": "along c (towards a neighbouring Rh)", "contact_hyperfine_field_T": null}}, "mean_isomer_shift_mm_per_s": 2.38}, "ground_state": {"method": "r²SCAN", "program": "dft", "energy_above_hull_meV_per_atom": 67, "magnetic_order": "ferromagnetic", "kind_of_order_is_decided_in_this_method": false}, "notes_on_the_results": {"notes": ["At Sb1 the calculation gives a contact hyperfine field of −6.2 T, counted as positive along the crystal's net spin moment.", "At Sb2 the calculation gives a contact hyperfine field of +3.8 T, counted as positive along the crystal's net spin moment.", "By Löwdin's projections, Sb1's valence shell holds 1.47 s and 3.66 p electrons, of which the p orbital along the axis of Vzz holds 1.19 electrons, and the two across it 1.24 each on average; Sb2's valence shell holds 1.49 s and 3.46 p electrons, of which the p orbital along the axis of Vzz holds 1.16 electrons, and the two across it 1.15 each on average. These counts move charge from anions to cations, so they compare only between sites with like neighbours, and to about 0.03 electron. In our tests an imbalance of under 0.2 electron followed the gradient poorly. In a few test crystals an s electron was worth about −19 mm/s of shift, and a p electron +1.", "The remaining notes are on the crystal's structure and ground state.", "The magnetic order is undecided, since the lowest states are too close to rank with confidence."]}, "run_times": {"this_property": ["r²SCAN single point with electric field gradients, 2 runs (10 atoms, spin-polarised): 1.9 min (864 k-points) and 3.7 min (1,960 k-points) on 16 vCPUs (AMD EPYC).", "r²SCAN single point (10 atoms, 512 k-points, spin-polarised): 81 s on 16 vCPUs (AMD EPYC).", "Together these used 1.8 vCPU-hours."]}}